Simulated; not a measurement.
{"formula": "MnNi4Zn7", "space_group": "P-1", "property": "relaxed structure and formation energy", "method": {"name": "r²SCAN", "program": "dft", "known_error": "On magnetic metals in our tests, it missed measured formation enthalpies by 0.08 eV per atom and volumes by 2% on average. Its competing phases and elements may have used any of our builds. Put on one zero, their energies agreed within 0.13 meV per atom in nine of ten, but about one magnetic run in fifty ended in another state."}, "notes": ["A learned potential took the relaxation's first steps, and DFT finished it. No distortion of lower symmetry was looked for, except any that an order of spins or orbitals brings, so the crystal may be unstable against one.", "The hull is built from a list of measured and predicted phases of these elements, in the same method. Most of those were relaxed by a learned potential and then loosely by DFT, which in a few left the potential's cell as it was.", "In our tests the cohesive energies of 22 transition metals missed by 0.4 eV per atom on average, and a compound carries its elements' errors in proportion.", "The states at the Fermi level are averaged over about 0.1 eV.", "A label such as Ni1 counts that element's sites, in the structure's order.", "The formation energy is relative to antiferromagnetic δ-Mn (lower in r²SCAN than its usual form), ferromagnetic fcc Ni and hcp Zn.", "Our list of phases has no other structure of this formula, so none was compared.", "r²SCAN can give a metal moments that are too large, or that the real one lacks, and can choose the wrong order."], "structure": {"cell": {"a": 4.554, "b": 5.161, "c": 6.828, "alpha": 78.43, "beta": 71.45, "gamma": 89.48}, "sites": [["Mn", "1a", 0, 0, 0], ["Ni", "2i", 0.169, 0.4218, 0.3261], ["Ni", "2i", 0.324, 0.8417, 0.6719], ["Zn", "1c", 0, 0.5, 0], ["Zn", "2i", 0.1754, 0.9133, 0.3461], ["Zn", "2i", 0.3273, 0.3421, 0.6523], ["Zn", "2i", 0.4977, 0.2534, 0.0082]], "relaxed_in": "r²SCAN", "before_relaxation": {"source": "a calculated one from the Alexandria database", "space_group": "P-1", "cell": {"a": 4.599, "b": 5.228, "c": 6.941, "alpha": 78.28, "beta": 71.17, "gamma": 89.32}, "sites": [["Mn", "1a", 0, 0, 0], ["Ni", "2i", 0.171, 0.422, 0.3261], ["Ni", "2i", 0.3225, 0.842, 0.6718], ["Zn", "1c", 0, 0.5, 0], ["Zn", "2i", 0.1746, 0.9133, 0.3451], ["Zn", "2i", 0.326, 0.3413, 0.6537], ["Zn", "2i", 0.4978, 0.2515, 0.0087]]}}, "values": {"formation_energy_eV_per_atom": -0.13, "energy_above_hull_meV_per_atom": 99, "cohesive_energy_eV_per_atom": 2.81, "band_gap_eV": 0.0, "states_at_fermi_level_per_eV_per_atom": 0.46, "unenhanced_sommerfeld_coefficient_mJ_per_K2_per_mol_of_atoms": 1.1, "density_g_per_cm3": 8.34, "volume_Å3_per_atom": 12.4, "magnetic_order": "antiferromagnetic", "kind_of_order_is_decided_in_this_method": true, "net_moment_μB_per_formula_unit": 0.0, "dimensions_of_bonding": 3, "is_polar": false, "nearest_neighbours_Å": {"Zn–Zn": 2.46, "Ni–Zn": 2.48, "Mn–Ni": 2.54}, "neighbours": {"Mn": "2 Ni at 2.54 Å and 10 Zn at 2.58 to 2.68 Å [cuboctahedron]", "Ni1": "9 Zn at 2.51 to 2.67 Å and 3 Ni (1 at 2.63, 1 at 2.66 and 1 at 2.67 Å) [cuboctahedron]", "Ni2": "8 Zn at 2.48 to 2.63 Å, 1 Mn at 2.54 Å and 3 Ni (1 at 2.62, 1 at 2.63 and 1 at 2.67 Å) [cuboctahedron]", "Zn1": "4 Ni (2 at 2.54 and 2 at 2.58 Å), 2 Mn at 2.58 Å and 6 Zn (2 at 2.60, 2 at 2.61 and 2 at 2.65 Å) [cuboctahedron]", "Zn2 and Zn3": "6 Ni at 2.48 to 2.67 Å, 5 Zn at 2.46 to 2.73 Å and 1 Mn at 2.66 to 2.68 Å [cuboctahedron]", "Zn4": "3 Ni (2 at 2.52 and 1 at 2.58 Å), 7 Zn at 2.52 to 2.73 Å and 2 Mn at 2.62 and 2.65 Å [cuboctahedron]"}, "lowest_mixture_of_other_formulas": [{"formula": "Ni16Zn53", "space_group": "Cmce", "share_of_atoms": 0.622, "formation_energy_eV_per_atom": -0.201, "structure_is_from": "the Materials Project"}, {"formula": "MnNi2Zn", "space_group": "Fm-3m", "share_of_atoms": 0.333, "formation_energy_eV_per_atom": -0.28, "structure_is_from": "the Materials Project"}, {"formula": "NiZn", "space_group": "P4/mmm", "share_of_atoms": 0.045, "formation_energy_eV_per_atom": -0.254, "structure_is_from": "the Materials Project"}], "energy_above_that_mixture_meV_per_atom": 99}, "run_times": {"relaxation_and_ground_state": ["The learned potential PET-OMat, first guess at the structure, which DFT may not use (12 atoms): 7 s on 4 vCPUs (AMD EPYC).", "r²SCAN single point (12 atoms, 72 k-points, spin-polarised): 46 s on 4 vCPUs (Intel Xeon).", "r²SCAN single point, 16 runs (spin-polarised): from 18 s (12 atoms, 240 k-points, light settings) to 2.7 min (24 atoms, 336 k-points) on 16 vCPUs, summing to 11 min.", "r²SCAN relaxation, 3 runs (spin-polarised, 6 steps): from 46 s (12 atoms, 280 k-points) to 3.8 min (24 atoms, 336 k-points) on 16 vCPUs (Intel Xeon), summing to 6.4 min.", "r²SCAN single point with band energies, 2 runs (24 atoms, 336 k-points, bands at 212 k-points, spin-polarised): 3.2 to 3.4 min each on 16 vCPUs (Intel Xeon).", "Together these used 6.3 vCPU-hours."]}}